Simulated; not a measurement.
{"formula": "Mn7Pd9", "space_group": "I4/mmm", "property": "surface energy and work function", "of": {"face": "(1 0 1)", "termination": "half a plane of Mn2Pd2, with 2 Pd at 1.27 Å beneath it as cut"}, "method": {"name": "r²SCAN on a slab", "program": "dft", "known_error": "In our r²SCAN tests on four faces of Fe and Ni, work functions were 0.25 to 1.0 eV too low, and Fe's mean surface energy matched measurement; other magnets' are untested."}, "notes": ["The slab was started in the crystal's magnetic order, and no other was tried at the face.", "The surface stress is rough: in our test on one face of a metal, it went from 0.8 to 1.9 N/m with the mesh and the thickness.", "The moments are sizes, for each element's outermost atoms, however deep those lie. Each is within a sphere whose radius is about 0.4 of its atom's shortest bond, so a change in that bond at the face changes the value by that alone.", "The cut leaves half of one plane on each side, and a face that ends in a whole plane can have very different values.", "The slab is bare and stoichiometric. A learned potential (PET-OMat) chose its cut and starting positions, from which r²SCAN relaxed it. A reconstruction may have been missed, and no other thickness was tried.", "The remaining notes are on the crystal's structure and ground state.", "r²SCAN can give a metal moments that are too large, or that the real one lacks, and can choose the wrong order.", "r²SCAN's large moments on Mn made several metals' volumes over 5% too large in our tests."], "structure": {"cell": {"a": 8.037, "c": 7.321}, "sites": [["Mn", "2a", 0, 0, 0], ["Mn", "4c", 0, 0.5, 0], ["Mn", "8h", 0.2589, 0.2589, 0], ["Pd", "2b", 0, 0, 0.5], ["Pd", "16n", 0, 0.2518, 0.2399]], "relaxed_in": "r²SCAN", "starting_structure": "a calculated one from the Materials Cloud three-dimensional crystals database, as copied in the data set Massive Atomic Diversity", "slab": {"atoms": 64, "thickness_A": 10.8, "surface_cell": {"a": 8.04, "b": 10.87, "gamma": 90.0}}}, "values": {"surface_energy_J_per_m2": 1.91, "work_function_eV": 3.99, "tensile_surface_stress_averaged_over_directions_N_per_m": 0.8, "outer_atoms_move_out_from_slab_middle_A": {"Pd": -0.19, "Mn": -0.14}, "moment_within_spheres_of_topmost_atoms_μB": {"Mn": 4.26}, "their_moment_within_spheres_in_the_crystal_μB": {"Mn": 4.13}}, "ground_state": {"method": "r²SCAN", "program": "dft", "energy_above_hull_meV_per_atom": 0, "magnetic_order": "ferrimagnetic"}, "notes_on_the_results": {"notes": ["The cut breaks 36.6 Mn–Pd (2.66 to 2.76 Å), 13.7 Pd–Pd (2.78 to 2.86 Å) and 9.2 Mn–Mn (2.84 to 2.94 Å) bonds per nm², for the two new faces together.", "Another cut of this face gives 1.82 J/m², as the mean of its two sides."]}, "run_times": {"this_property": ["The learned potential PET-OMat, first guess at the structure, which DFT may not use (16 atoms): 12 s on 4 vCPUs (Intel Xeon).", "The learned potential PET-OMat, screening and relaxations of candidate slabs, 3 runs (at most 96 atoms): from 55 s (1 face) to 2.5 min (12 faces) on 16 vCPUs (AMD EPYC), summing to 4.8 min.", "r²SCAN relaxation in a fixed cell, 5 runs (spin-polarised, cell with vacuum, 4 steps): from 63 s (32 atoms, 36 k-points) to 5.0 min (80 atoms, 16 k-points) on 16 vCPUs, summing to 13 min.", "r²SCAN single point, 8 runs (spin-polarised): from 67 s (32 atoms, 64 k-points, cell with vacuum) to 6.2 min (16 atoms, 725 k-points) on 16 vCPUs, summing to 20 min.", "r²SCAN single point (16 atoms, 768 k-points, spin-polarised): 2.2 min on 4 vCPUs (AMD EPYC 9R45).", "Together these used 10 vCPU-hours.", "These runs were for 5 cuts of its faces together."]}}